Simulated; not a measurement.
{"formula": "Ba4CaCu2O6(CO3)", "space_group": "Amm2", "property": "pair of antisites", "of": {"defect": "two of Ba, Ca and Cu on each other's sites", "charge": 0}, "method": {"name": "r²SCAN supercell, relaxed in a fixed cell", "program": "dft", "known_error": "It wasn't checked against measurement; in our tests larger cells changed it by up to 0.52 eV, and may change it by more where the two atoms aren't neighbours or leave their sites."}, "notes": ["Only the neutral defect was calculated, though in a crystal with a gap a charged one may cost less.", "An element's sites are numbered in the order in which the structure lists them."], "caution": "Some of these results are doubtful; see the notes after them.", "structure": {"cell": {"a": 8.188, "b": 8.032, "c": 8.271}, "sites": [["Ba", "8f", 0.2333, 0.2479, 0], ["Ca", "2a", 0, 0, 0.254], ["Cu", "2a", 0, 0, 0.7512], ["Cu", "2b", 0.5, 0, 0.2672], ["C", "2b", 0.5, 0, 0.7776], ["O", "2a", 0, 0, 0.5295], ["O", "2a", 0, 0, 0.9748], ["O", "2b", 0.5, 0, 0.9342], ["O", "4c", 0.2812, 0, 0.2641], ["O", "4c", 0.3624, 0, 0.702], ["O", "4d", 0, 0.2253, 0.7513]], "relaxed_in": "r²SCAN", "starting_structure": "a calculated one from the Materials Project"}, "values": {"energy_to_exchange_two_nearby_atoms_eV": null}, "ground_state": {"method": "r²SCAN", "program": "dft", "energy_above_hull_meV_per_atom": 0, "magnetic_order": "none"}, "notes_on_the_results": {"notes": ["Its energy isn't settled. One Ba lies 6.7 Å away, about as far as the supercell reaches, yet its bond to one O, which is 4.2 Å from the defect, goes from 4.15 to 4.72 Å. So the distortion may be that of the defect and its copies together, and a lone one's may differ. With both atoms back on their own sites, the supercell doesn't return to the crystal's state, but stays 0.47 eV above it. In a supercell of 68 atoms that repeats every 11.5 Å, the calculation gave 0.64 eV for the exchange of Ca–Cu2 (4.10 Å). Relaxed again without the swap, the supercell stays 0.47 eV above the undistorted crystal, so the swap is set against the undistorted one, with only 0.05 eV taken off for that. A lone swap's energy in this crystal may be very different, so nothing here counts as a value. A learned potential (PET-OMat) finds the crystal itself ready to distort, which may be its own error, so DFT started from the undistorted crystal. Other minima weren't looked for, and one may be lower.", "The remaining notes are on the crystal's structure and ground state.", "At its size, the gap in r²SCAN is typically 20 to 40% too narrow, by our tests, and can be under half the real one."]}, "run_times": {"this_property": ["The learned potential PET-OMat, relaxations of a supercell with an antisite pair (68 atoms, 10 defect positions): 75 s on 16 vCPUs (AMD EPYC).", "r²SCAN relaxation in a fixed cell, 17 runs (68 atoms, 2×2×2 k-mesh): from 35 s (9 steps) to 3.2 min (spin-polarised, 7 steps) on 16 vCPUs, summing to 26 min.", "r²SCAN single point, 17 runs (68 atoms): from 23 s (2×2×2 k-mesh, spin-polarised) to 2.4 min (4×4×4 k-mesh) on 16 vCPUs, summing to 19 min.", "r²SCAN single point (17 atoms, 32 k-points): 18 s on 4 vCPUs (Intel Xeon).", "Together these used 12 vCPU-hours.", "Its runs, timed or not, include those on the perfect crystal."]}}